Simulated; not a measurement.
{"material": "amorphous SiO₂/largely crystalline HfO₂ with an oxide layer of 50% La and 50% Mo", "family": "dipole layers between amorphous silica and largely crystalline hafnia", "design": {"dopant": "La", "codopant": "Mo", "share": 50}, "added_cations_1e14_per_cm2": {"La": 3.63, "Mo": 3.63}, "method": "Learned potentials made this structure. NEP89 quenched the two films, and PET-MAD relaxed them, and then, with every mass set to 25 u, melted the middle of the stack at 5000 K, held it at 3200 K for 4.5 ps, cooled it to 1400 K in 9 ps and then to 100 K, and relaxed it. r²SCAN at 500 eV (PAW, Γ point, dipole correction) then relaxed it for up to 12 steps, towards 0.12 eV/Å. Atoms tagged 0 stayed where the potentials put them, and those tagged 2 moved as one body. The undoped stacks' and crystalline oxides' values were calculated beforehand in the DFT code, with the same PAW files. A threshold shift is the vacuum step of a blank, which is the same stack with a layer of HfO₂, less this stack's.", "check_against_measurements": "This method missed its check: for six elements, differences between mean shifts were 0.32 V off, where 0.25 was allowed and predicting no change gives 0.44. That supports a large change's direction, and not its size. The other quantities are unchecked. No measured shift was compared for Mo.", "limits": "There is no silicon channel, gate metal or fixed charge, and the layer was put at the interface by hand. The potentials have no explicit long-range electrostatics. PET-MAD's energies favour large dipoles more than r²SCAN's do, so it probably exaggerates differences between layers. The slab's free faces can set its gap. The melt's height is fixed by an assumed volume for each oxide, which the added thickness mostly repeats.", "note": "This is one small glass. Its step scatters from glass to glass by 0.6 to 1.2 V, depending on the layer, so only the mean of many is a prediction. A state's shares are as the DFT code divides it among the atoms, and another division would give other shares.", "zero_of_the_shifts": "The blank only adds HfO₂ to HfO₂, which should shift nothing, yet its vacuum step lies 0.26 ± 0.05 V from that of the stack with no layer, for an unknown cause. So the zero of these shifts is unsure by about that much, and those from the blank were mostly more negative than the measured ones.", "threshold_shift_of_all_cells_V": {"mean": -0.446, "standard_error": 0.066, "cells": 127, "mean_from_the_stack_with_no_layer": -0.179}, "r2SCAN": {"vacuum_step_hafnia_less_silica_eV": 0.457, "slab_gap_eV": 2.515, "highest_filled_state_shares": {"Si": 0.0, "O": 0.95, "Hf": 0.05, "La": 0.0, "Mo": 0.0}, "lowest_empty_state_shares": {"Si": 0.0, "O": 0.4, "Hf": 0.03, "La": 0.02, "Mo": 0.55}, "threshold_shift_V": -0.853, "largest_force_left_eV_per_angstrom": 0.115, "dopants": {"La": {"effective_coordination_number": 5.21, "oxygen_bond_angstrom": 2.44, "share_of_its_oxygens_on_Si": 0.43, "share_of_its_oxygens_on_Hf": 0.48}, "Mo": {"effective_coordination_number": 4.04, "oxygen_bond_angstrom": 1.794, "share_of_its_oxygens_on_Si": 0.22, "share_of_its_oxygens_on_Hf": 0.56}}, "Si_O_Si_bridges": 40, "oxygens_on_one_Si": 16, "O_O_bonds": 0}, "structure_from_the_learned_potentials": {"cell_angstrom": [10.5, 10.5, 31.0], "elements": "Si O O Si Si Si Si O O Si Si O Si O O O O O O Si O O Si O O O O Si O Si O Si O O O O O O Si O O O Si O Si O Si Si O Si O Si Si O O Si O O O O O O O Si O Si O O O O O O O O O O Hf O O O O O O Hf Hf O Hf Hf Hf Hf O Hf O O Hf Hf Hf O O O O O O Hf Hf O O O O O O O Hf O O Hf O O O O O Hf O Hf O O O O O O O Hf O Hf O Hf Hf O O O Hf O Hf Hf La La O La Mo Mo O O O O O Mo Mo O O O O O O O O O O O La O", "tags": "11100111110010101000110110011010100010101011100001110010100110110111010111121121121111111211121121112122112111212211122121112212122112112111221111111111111111111111111111", "positions_angstrom": [[0.888, 0.432, 11.937], [4.185, 4.382, 10.69], [4.168, 6.316, 12.375], [3.596, 3.694, 6.566], [5.059, 10.08, 8.386], [5.296, 3.791, 15.223], [3.232, 5.239, 11.648], [7.923, 0.554, 11.217], [0.147, 1.858, 11.596], [8.014, 6.187, 18.906], [6.963, 6.134, 8.153], [6.933, 4.547, 8.444], [9.014, 9.931, 10.907], [4.485, 0.013, 5.175], [5.79, 7.614, 14.132], [4.47, 0.942, 7.69], [3.574, 8.666, 13.2], [0.477, 1.61, 7.833], [4.698, 9.013, 7.238], [1.615, 8.083, 7.025], [2.504, 4.333, 12.775], [10.308, 5.896, 9.272], [4.222, 6.594, 6.519], [1.603, 0.538, 13.405], [8.292, 3.38, 10.673], [10.227, 4.294, 7.175], [6.672, 10.283, 8.552], [4.821, 7.715, 12.808], [4.239, 0.797, 12.19], [5.058, 1.201, 6.172], [0.016, 4.388, 11.382], [3.952, 9.093, 5.774], [9.878, 10.362, 9.599], [4.401, 7.62, 5.238], [2.312, 8.982, 5.816], [0.42, 6.954, 6.952], [3.06, 0.054, 15.936], [8.428, 6.353, 7.451], [4.346, 3.219, 9.596], [5.656, 6.439, 7.261], [2.029, 0.014, 10.884], [4.059, 3.789, 8.113], [3.541, 0.558, 10.728], [3.405, 1.976, 9.98], [7.312, 3.265, 9.38], [4.502, 2.638, 5.722], [7.608, 0.792, 7.653], [0.862, 3.185, 7.65], [8.03, 2.126, 8.525], [7.141, 7.423, 11.006], [10.197, 9.858, 12.062], [0.828, 4.956, 10.101], [9.959, 5.845, 7.691], [2.048, 3.235, 6.55], [8.377, 8.454, 10.876], [10.395, 0.1, 8.087], [6.772, 7.007, 9.484], [1.39, 3.783, 9.077], [3.802, 5.15, 5.917], [4.347, 9.968, 9.825], [5.847, 8.255, 11.655], [8.996, 0.065, 7.224], [8.931, 3.031, 13.155], [2.366, 4.289, 14.386], [0.916, 9.347, 7.826], [9.579, 3.1, 11.667], [5.875, 2.691, 9.9], [7.435, 6.153, 11.93], [6.688, 1.162, 6.337], [2.053, 5.831, 10.698], [2.917, 7.122, 7.434], [5.956, 3.425, 13.785], [6.283, 4.031, 21.614], [4.769, 7.348, 19.71], [0.149, 5.786, 20.771], [6.833, 0.316, 25.825], [1.932, 5.055, 19.856], [2.01, 7.881, 16.805], [8.763, 6.092, 24.184], [1.438, 1.151, 18.549], [3.622, 5.215, 21.01], [10.027, 4.052, 23.443], [1.083, 1.049, 21.137], [7.165, 10.142, 21.032], [3.165, 8.539, 20.7], [0.112, 10.166, 16.316], [1.944, 10.0, 17.465], [7.451, 3.454, 20.13], [0.186, 2.476, 22.351], [5.36, 5.892, 24.694], [1.446, 3.694, 21.28], [5.704, 2.33, 22.72], [6.236, 9.737, 19.4], [3.673, 9.484, 24.652], [5.573, 5.919, 21.174], [10.436, 5.982, 22.891], [7.699, 7.67, 23.478], [3.48, 10.401, 21.599], [9.245, 10.089, 20.991], [0.998, 5.406, 17.843], [6.745, 4.894, 25.668], [6.751, 1.703, 20.911], [0.465, 7.593, 23.948], [5.593, 9.935, 24.634], [4.657, 3.489, 18.156], [4.604, 1.637, 18.891], [7.507, 2.759, 23.735], [6.328, 6.149, 22.995], [3.912, 2.402, 21.647], [3.803, 7.621, 22.356], [2.085, 2.555, 23.569], [1.263, 8.726, 21.439], [2.837, 0.627, 23.397], [6.158, 7.963, 24.804], [2.011, 7.138, 19.643], [9.3, 9.12, 17.398], [6.935, 2.709, 18.241], [6.478, 0.348, 23.017], [4.719, 4.179, 23.671], [0.328, 9.279, 18.777], [3.606, 6.624, 25.196], [3.0, 4.088, 22.683], [6.897, 6.734, 17.817], [0.058, 7.727, 20.219], [8.641, 9.35, 24.096], [9.985, 0.884, 23.54], [9.06, 7.432, 18.779], [8.998, 2.479, 25.774], [8.583, 0.151, 18.39], [1.934, 5.718, 23.162], [4.553, 1.37, 24.221], [10.14, 0.927, 19.546], [2.842, 3.449, 18.99], [8.275, 1.008, 24.655], [3.944, 5.58, 17.506], [10.293, 9.403, 22.877], [8.399, 4.135, 24.869], [9.39, 7.636, 21.995], [3.184, 9.86, 19.077], [9.344, 2.547, 20.657], [2.556, 7.751, 23.952], [1.552, 9.682, 23.7], [2.984, 1.341, 20.052], [3.567, 10.416, 14.015], [6.022, 0.373, 17.549], [6.604, 1.432, 12.72], [6.736, 8.408, 21.868], [10.368, 1.574, 14.799], [8.431, 3.241, 17.023], [1.021, 6.48, 16.457], [9.773, 2.447, 17.825], [7.55, 5.98, 20.429], [8.323, 7.674, 14.202], [7.461, 9.131, 16.337], [8.092, 10.282, 13.872], [7.184, 8.936, 14.553], [5.075, 6.855, 17.986], [1.53, 5.663, 14.896], [3.848, 4.513, 14.978], [7.951, 1.944, 15.895], [5.584, 10.306, 14.411], [1.523, 3.038, 14.884], [4.754, 8.245, 17.058], [9.955, 7.23, 16.277], [8.506, 4.697, 18.518], [5.711, 4.76, 19.269], [4.934, 2.62, 16.305], [6.421, 4.731, 15.933], [7.763, 5.192, 13.916], [9.216, 4.322, 15.857]]}, "structure_after_r2SCAN": {"cell_angstrom": [10.5, 10.5, 31.0], "elements": "Si O O Si Si Si Si O O Si Si O Si O O O O O O Si O O Si O O O O Si O Si O Si O O O O O O Si O O O Si O Si O Si Si O Si O Si Si O O Si O O O O O O O Si O Si O O O O O O O O O O Hf O O O O O O Hf Hf O Hf Hf Hf Hf O Hf O O Hf Hf Hf O O O O O O Hf Hf O O O O O O O Hf O O Hf O O O O O Hf O Hf O O O O O O O Hf O Hf O Hf Hf O O O Hf O Hf Hf La La O La Mo Mo O O O O O Mo Mo O O O O O O O O O O O La O", "tags": "11100111110010101000110110011010100010101011100001110010100110110111010111121121121111111211121121112122112111212211122121112212122112112111221111111111111111111111111111", "positions_angstrom": [[0.868, 0.475, 11.988], [4.196, 4.397, 10.691], [4.221, 6.392, 12.3], [3.596, 3.694, 6.566], [5.059, 10.08, 8.386], [5.293, 3.839, 15.196], [3.262, 5.303, 11.629], [7.94, 0.608, 11.213], [0.104, 1.893, 11.66], [7.976, 6.46, 18.796], [6.963, 6.134, 8.153], [6.933, 4.547, 8.444], [9.024, 9.979, 10.903], [4.485, 0.013, 5.175], [5.816, 7.641, 14.125], [4.47, 0.942, 7.69], [3.592, 8.718, 13.204], [0.477, 1.61, 7.833], [4.698, 9.013, 7.238], [1.615, 8.083, 7.025], [2.546, 4.458, 12.804], [10.315, 5.899, 9.267], [4.222, 6.594, 6.519], [1.581, 0.613, 13.447], [8.318, 3.424, 10.636], [10.227, 4.294, 7.175], [6.672, 10.283, 8.552], [4.851, 7.779, 12.806], [4.235, 0.853, 12.184], [5.058, 1.201, 6.172], [0.055, 4.411, 11.375], [3.952, 9.093, 5.774], [9.897, 10.409, 9.601], [4.401, 7.62, 5.238], [2.312, 8.982, 5.816], [0.42, 6.954, 6.952], [3.098, 0.229, 15.908], [8.428, 6.353, 7.451], [4.35, 3.234, 9.599], [5.656, 6.439, 7.261], [2.013, 0.07, 10.926], [4.059, 3.789, 8.113], [3.528, 0.59, 10.732], [3.399, 1.995, 9.961], [7.314, 3.268, 9.376], [4.502, 2.638, 5.722], [7.608, 0.792, 7.653], [0.862, 3.185, 7.65], [8.03, 2.126, 8.525], [7.151, 7.484, 10.968], [10.197, 9.875, 12.057], [0.853, 4.975, 10.09], [9.959, 5.845, 7.691], [2.048, 3.235, 6.55], [8.386, 8.507, 10.8], [10.395, 0.1, 8.087], [6.75, 7.036, 9.461], [1.39, 3.783, 9.077], [3.802, 5.15, 5.917], [4.329, 9.991, 9.823], [5.886, 8.326, 11.656], [8.996, 0.065, 7.224], [8.892, 3.16, 13.137], [2.418, 4.51, 14.419], [0.916, 9.347, 7.826], [9.57, 3.165, 11.666], [5.879, 2.698, 9.901], [7.477, 6.21, 11.868], [6.688, 1.162, 6.337], [2.082, 5.86, 10.657], [2.917, 7.122, 7.434], [5.93, 3.524, 13.746], [6.285, 4.362, 21.552], [4.733, 7.648, 19.668], [0.12, 6.113, 20.727], [6.793, 0.654, 25.768], [1.909, 5.38, 19.816], [2.022, 8.176, 16.783], [8.723, 6.43, 24.127], [1.385, 1.472, 18.456], [3.592, 5.535, 20.966], [9.987, 4.39, 23.386], [1.026, 1.39, 21.056], [7.122, 10.472, 20.982], [3.121, 8.873, 20.648], [0.1, 10.434, 16.245], [1.915, 10.295, 17.434], [7.401, 3.746, 20.046], [0.143, 2.813, 22.292], [5.321, 6.23, 24.637], [1.411, 4.02, 21.226], [5.665, 2.672, 22.659], [6.153, 10.058, 19.38], [3.634, 9.822, 24.595], [5.549, 6.219, 21.126], [10.393, 6.319, 22.847], [7.66, 8.008, 23.421], [3.429, 10.727, 21.545], [9.195, 10.415, 20.922], [0.995, 5.706, 17.803], [6.706, 5.232, 25.611], [6.702, 2.027, 20.859], [0.426, 7.931, 23.891], [5.553, 10.273, 24.577], [4.61, 3.768, 18.06], [4.554, 1.951, 18.845], [7.467, 3.097, 23.678], [6.292, 6.483, 22.934], [3.867, 2.726, 21.604], [3.752, 7.965, 22.301], [2.045, 2.893, 23.512], [1.214, 9.079, 21.36], [2.798, 0.965, 23.34], [6.119, 8.301, 24.747], [1.976, 7.458, 19.599], [9.287, 9.39, 17.333], [6.856, 2.955, 18.178], [6.439, 0.686, 22.96], [4.679, 4.517, 23.614], [0.303, 9.566, 18.708], [3.567, 6.962, 25.139], [2.954, 4.426, 22.645], [6.849, 6.964, 17.697], [0.012, 8.043, 20.166], [8.602, 9.688, 24.039], [9.946, 1.222, 23.482], [9.041, 7.692, 18.681], [8.958, 2.817, 25.717], [8.543, 0.396, 18.321], [1.894, 6.056, 23.105], [4.514, 1.708, 24.164], [10.084, 1.256, 19.467], [2.817, 3.767, 18.94], [8.236, 1.346, 24.598], [3.9, 5.883, 17.441], [10.259, 9.743, 22.828], [8.36, 4.473, 24.812], [9.351, 7.966, 21.94], [3.132, 10.189, 19.035], [9.296, 2.87, 20.58], [2.517, 8.089, 23.895], [1.512, 10.02, 23.643], [2.934, 1.686, 19.999], [3.554, 10.481, 13.997], [5.936, 0.606, 17.477], [6.616, 1.515, 12.726], [6.698, 8.754, 21.822], [10.37, 1.866, 14.846], [8.286, 3.463, 16.907], [1.058, 6.765, 16.41], [9.632, 2.689, 17.748], [7.478, 6.334, 20.315], [8.327, 7.785, 14.2], [7.444, 9.304, 16.31], [8.093, 10.39, 13.85], [7.188, 9.055, 14.537], [5.038, 7.138, 17.957], [1.623, 5.911, 14.872], [3.919, 4.704, 14.988], [7.87, 2.115, 15.804], [5.579, 10.362, 14.362], [1.581, 3.269, 14.95], [4.735, 8.539, 17.034], [9.995, 7.507, 16.205], [8.438, 4.96, 18.422], [5.638, 5.027, 19.201], [4.839, 2.684, 16.242], [6.444, 4.684, 15.996], [7.709, 5.372, 13.91], [9.155, 4.506, 15.736]]}, "run_times": ["melt and quench of 2 cells with the learned potential PET-MAD, 64 runs (170 atoms): 2,538 to 6,444 s each on 4 vCPUs (AMD EPYC, Intel Xeon).", "r²SCAN relaxation, 128 runs (170 atoms): 143 to 1,009 s each on 16 vCPUs (AMD EPYC, Intel Xeon).", "HSE06 single point, 4 runs (170 atoms): 505 to 1,265 s each on 16 vCPUs (AMD EPYC, Intel Xeon)."]}